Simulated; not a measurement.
{"formula": "Cd2TeS", "space_group": "P3m1", "property": "Bader charges", "method": {"name": "r²SCAN+rVV10, with Bader's analysis of the density", "program": "our DFT code", "known_error": "In our tests on over 100 crystals, our DFT code's and VASP's mean charges of an element differed by 0.01 e in the median, and by about 0.3 e at most, in perchlorates, where our DFT code's match a calculation with all the electrons."}, "notes": ["Sites are numbered by element in the order of the structure's list, and are given only where an element's atoms differ by 0.05 e or more.", "A Bader charge is not an oxidation state: in a salt it's usually smaller, and in an alloy it also counts how the atoms share the space.", "Our own script averages the atoms' charges, and gives any maximum of the density on a bond between two like atoms of a non-metal or metalloid to those atoms.", "The values leave out spin–orbit coupling.", "The remaining notes are on the crystal's structure and ground state.", "The ground state's two gaps alone don't show whether spin–orbit coupling has inverted the bands.", "With spin–orbit coupling a gap in r²SCAN+rVV10 is usually too narrow, unless the bands are inverted, so it needn't be nearer the real one than the gap without."], "caution": "The crystal's structure or ground state is in some doubt; see the notes after the results.", "values": {"mean_charges_e": {"Cd": 0.77, "Te": -0.62, "S": -0.93}, "charges_of_unlike_sites_e": {"Cd1": 0.89, "Cd2": 0.66}, "mean_basin_volumes_Å3": {"Cd": 22.5, "Te": 41.5, "S": 31.9}}, "structure": {"cell": {"a": 4.366, "c": 7.169}, "sites": [["Cd", "1a", 0, 0, 0], ["Cd", "1b", "1/3", "2/3", 0.447], ["Te", "1a", 0, 0, 0.6059], ["S", "1b", "1/3", "2/3", 0.0943]], "relaxed_in": "r²SCAN+rVV10", "starting_structure": "a calculated one from the Materials Project"}, "ground_state": {"method": "r²SCAN+rVV10", "program": "our DFT code", "energy_above_hull_meV_per_atom": 52, "magnetic_order": "none"}, "notes_on_the_results": {"notes": ["The remaining notes are on the crystal's structure and ground state.", "Another structure of this formula, one from Alexandria in space group I-42d, lies 33 meV per atom below the crystal.", "In r²SCAN+rVV10, a gap as narrow as this crystal's is often half the real one, or less."]}, "run_times": {"this_property": ["Our DFT code, r²SCAN+rVV10 single point with Bader charges (4 atoms, 450 k-points): 15 s on 4 vCPUs (AMD EPYC)."]}}